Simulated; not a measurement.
{"formula": "Zr2Ni3Si4", "space_group": "Cmce", "property": "electric field gradients and quadrupole couplings", "method": {"name": "r²SCAN", "program": "our DFT code", "known_error": "In our tests on 74 crystals, 83 quadrupole couplings of various elements lay typically 10% from the measured ones, and within 25% four times in five, though small ones can be far off."}, "notes": ["The gradients are for atoms at rest. Vzz is the tensor's principal value of largest size. A coupling is the size of eQVzz/h, for the isotope's tabulated quadrupole moment Q (Stone, IAEA, INDC(NDS)-0833, 2021). A site's number counts its element's sites in the structure's order."], "caution": "Some of these results are doubtful; see the notes after them.", "structure": {"cell": {"a": 5.179, "b": 13.696, "c": 6.864}, "sites": [["Zr", "8f", 0, 0.1044, 0.4019], ["Ni", "4a", 0, 0, 0], ["Ni", "8e", 0.25, 0.2721, 0.25], ["Si", "8e", 0.25, 0.4381, 0.25], ["Si", "8f", 0, 0.1823, 0.0216]], "relaxed_in": "r²SCAN", "starting_structure": "a calculated one from the Materials Project"}, "values": {"sites": {"Zr": {"Vzz_1e21_V_per_m2": -6.45, "asymmetry": 0.94, "isotope": "91Zr", "quadrupole_coupling_size_MHz": 27.5, "highest_NQR_line_MHz": 7.33}, "Ni1": {"Vzz_1e21_V_per_m2": -2.01, "asymmetry": 0.44, "Vzz_axis": "at 34° to its shortest bond (to Si)", "isotope": "61Ni", "quadrupole_coupling_size_MHz": 7.87, "highest_NQR_line_MHz": 4.06}, "Ni2": {"Vzz_1e21_V_per_m2": 0.93, "asymmetry": 0.99, "isotope": "61Ni", "quadrupole_coupling_size_MHz": 3.66, "highest_NQR_line_MHz": 2.11}, "Si1": {"Vzz_1e21_V_per_m2": 3.62, "asymmetry": 0.02}, "Si2": {"Vzz_1e21_V_per_m2": -2.54, "asymmetry": 0.76}}}, "ground_state": {"method": "r²SCAN", "program": "our DFT code", "energy_above_hull_meV_per_atom": 9, "magnetic_order": "none"}, "notes_on_the_results": {"notes": ["By Löwdin's projections, Ni1's d orbitals hold 8.86 electrons, and dxy + dx²−y² − (dxz + dyz)/2 − dz² is +0.01, with z along the axis of Vzz; Ni2's d orbitals hold 8.87 electrons, and dxy + dx²−y² − (dxz + dyz)/2 − dz² is +0.08, with z along the axis of Vzz. These counts move charge from anions to cations, so they compare only between sites with like neighbours, and to about 0.03 electron. A positive imbalance makes Vzz more positive, but uneven p orbitals, which aren't counted, often outweigh it.", "The gradient at Ni1 and Ni2 is less sure than the known error says. In our repeats of gradients over 0.3 × 10²¹ V/m² that passed our other checks, our DFT code's and VASP's sizes differed by over a quarter at 17 of 48 sites of Ni and 12 of 44 of Ir, against 4% of all others.", "At Zr, Si1 and Si2, a coarser mesh of k-points may change the gradient by up to a quarter, or by 0.04 × 10²¹ V/m² where it is small.", "Where the asymmetry is near 1, Vzz's sign and axis say little."]}, "run_times": {"this_property": ["Our DFT code, r²SCAN single point with electric field gradients, 2 runs (18 atoms): 13 s (360 k-points) and 19 s (756 k-points) on 16 vCPUs (AMD EPYC).", "Our DFT code, r²SCAN single point (18 atoms, 360 k-points): 18 s on 16 vCPUs (AMD EPYC).", "Together these used 13 vCPU-minutes."]}}